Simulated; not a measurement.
{"formula": "ScCoSb", "space_group": "P-62m", "property": "magnetic moments under pressure", "method": {"name": "r²SCAN, from cells of slightly less and more volume with the shape and atoms relaxed, at 0 K", "program": "dft", "known_error": "In our tests of r²SCAN on three strongly magnetic metals, the net moment's fall with pressure was within 12% of the measured one in two of them, but three times too small in YFe₂, and in 29 crystals whose d ln m/d ln V was 1 or more, another meta-GGA found no magnetic order in half, and typically differed by a factor of two in the rest."}, "notes": ["The values leave out spin–orbit coupling.", "The remaining notes are on the crystal's structure and ground state.", "r²SCAN puts the magnetic metals Cr, Fe and Co too low in energy beside many of their compounds, so one that has been made can seem unstable, most of all where that element is among its competing phases.", "r²SCAN can give a metal moments that are too large, or that the real one lacks, and can choose the wrong order."], "caution": "The crystal's structure or ground state is in some doubt; see the notes after the results.", "structure": {"cell": {"a": 6.782, "c": 4.05}, "sites": [["Sc", "3f", 0.4204, 0, 0], ["Co", "3g", 0.7577, 0, 0.5], ["Sb", "1a", 0, 0, 0], ["Sb", "2d", "1/3", "2/3", 0.5]], "relaxed_in": "r²SCAN", "starting_structure": "a guess, made by putting other elements into a structure that a learned potential had relaxed, and scaling its cell"}, "values": {"log_moment_slope_with_log_volume": 1.76, "hydrostatic_bulk_modulus_GPa": 103}, "ground_state": {"method": "r²SCAN", "program": "dft", "energy_above_hull_meV_per_atom": 149, "magnetic_order": "antiferromagnetic"}, "notes_on_the_results": {"notes": ["With 2% less and more volume (steps of 0.02 in ln V), and the shape and atoms relaxed, in the same magnetic order, the pressure changes by +2.16 and −1.96 GPa, which is a bulk modulus of 103 GPa. Each 1% of volume changes a by 0.40% and c by 0.19%.", "The integral of the spin density's size, which is 0.56 μB per atom, changes by −3.54% when squeezed and by +3.49% when stretched, so d ln m/d ln V is 1.76.", "The remaining notes are on the crystal's structure and ground state.", "Another structure of this formula, one built by analogy with a form of ScCoP, in space group Pnma, lies 51 meV per atom below the crystal."]}, "run_times": {"this_property": ["r²SCAN relaxation in a fixed cell, 5 runs (18 atoms, 384 k-points, spin-polarised): from 51 s (1 step) to 1.8 min (4 steps) on 16 vCPUs (AMD EPYC), summing to 6.4 min."]}}